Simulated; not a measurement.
{"formula": "LaMg2Pd2", "space_group": "I4/mmm", "property": "plasma frequency and Fermi velocity", "method": {"name": "r²SCAN", "program": "The DFT code and BoltzTraP2 26.3.1", "known_error": "In our tests on 28 metals, its plasma frequencies missed the measured ones by 13% in the median and were mostly too high, most of all in the magnets Fe and FeSn, at 1.7 and 2.6 times the measured."}, "notes": ["BoltzTraP2 interpolated the bands from 180 irreducible k-points. The sums over the Fermi surface are at 300 K, without spin–orbit coupling. The plasma frequency is Drude's, unscreened. All electrons are taken to have one mean free path λ, which isn't calculated. Correlations that make electrons heavier are left out."], "structure": {"cell": {"a": 4.167, "c": 12.376}, "sites": [["La", "2a", 0, 0, 0], ["Mg", "4d", 0, 0.5, 0.25], ["Pd", "4e", 0, 0, 0.3899]], "relaxed_in": "r²SCAN", "starting_structure": "a calculated one from the Alexandria database"}, "values": {"plasma_frequency_eV": 4.75, "rms_fermi_velocity_1e5_m_per_s": 6.44, "resistivity_times_mean_free_path_1e-16_ohm_m2": 14.9, "lowest_plasma_frequency_eV": 4.65, "highest_plasma_frequency_eV": 4.94, "resistivity_times_mean_free_path_along_best_axis_1e-16_ohm_m2": 14.4, "resistivity_times_mean_free_path_along_worst_axis_1e-16_ohm_m2": 15.1}, "ground_state": {"method": "r²SCAN", "program": "dft", "energy_above_hull_meV_per_atom": 19, "magnetic_order": "none"}, "notes_on_the_results": {"notes": ["The plasma frequency is 4.65 eV in the ab plane and 4.94 along c, with a root mean square of 4.75. On their own k-mesh, these sums have 0.45 states per eV and atom at the Fermi level.", "The resistivity times λ is 15.1 × 10⁻¹⁶ Ω m² in the ab plane and 14.4 along c, with a harmonic mean of 14.9."]}, "run_times": {"this_property": ["r²SCAN single point with band energies, 3 runs (5 atoms, 400 k-points): from 10 s (bands at 87 k-points) to 15 s (bands at 320 k-points) on 4 vCPUs (AMD EPYC), summing to 38 s.", "BoltzTraP2, band interpolation and Boltzmann transport, 2 runs (5 atoms, 5 bands): 8 s (180 irreducible k-points) and 10 s (87 irreducible k-points) on 4 vCPUs (AMD EPYC).", "Together these used 3.7 vCPU-minutes."]}}